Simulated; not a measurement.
{"material": "amorphous SiO₂/largely crystalline HfO₂ with an oxide layer of 50% Lu and 50% Nd", "family": "dipole layers between amorphous silica and largely crystalline hafnia", "design": {"dopant": "Lu", "codopant": "Nd", "share": 50}, "added_cations_1e14_per_cm2": {"Lu": 3.63, "Nd": 3.63}, "method": "Learned potentials made this structure. NEP89 quenched the two films, and PET-MAD relaxed them, and then, with every mass set to 25 u, melted the middle of the stack at 5000 K, held it at 3200 K for 4.5 ps, cooled it to 1400 K in 9 ps and then to 100 K, and relaxed it. r²SCAN in our DFT code at 500 eV (PAW, Γ point, dipole correction) then relaxed it for up to 12 steps, towards 0.12 eV/Å. Atoms tagged 0 stayed where the potentials put them, and those tagged 2 moved as one body. The undoped stacks' and crystalline oxides' values were calculated beforehand in our DFT code, with the same PAW files. A threshold shift is the vacuum step of a blank, which is the same stack with a layer of HfO₂, less this stack's. The learned potential is poor for open 4f shells, so it melted La in place of Nd, and only the DFT relaxation tells the two apart. There Nd is trivalent, with its 4f electrons held in the core, so their levels are left out of the gap.", "check_against_measurements": "This method missed its check: for six elements, differences between mean shifts were 0.32 V off, where 0.25 was allowed and predicting no change gives 0.44. That supports a large change's direction, and not its size. The other quantities are unchecked. No measured shift was compared for Lu. No measured shift was compared for Nd.", "limits": "There is no silicon channel, gate metal or fixed charge, and the layer was put at the interface by hand. The potentials have no explicit long-range electrostatics. PET-MAD's energies favour large dipoles more than r²SCAN's do, so it probably exaggerates differences between layers. The slab's free faces can set its gap. The melt's height is fixed by an assumed volume for each oxide, which the added thickness mostly repeats.", "note": "This is one small glass. Its step scatters from glass to glass by 0.6 to 1.2 V, depending on the layer, so only the mean of many is a prediction. A state's shares are as our DFT code divides it among the atoms, and another division would give other shares.", "caution": "Some of these results are doubtful; see the notes after them.", "zero_of_the_shifts": "The blank only adds HfO₂ to HfO₂, which should shift nothing, yet its vacuum step lies 0.26 ± 0.05 V from that of the stack with no layer, for an unknown cause. So the zero of these shifts is unsure by about that much, and those from the blank were mostly more negative than the measured ones.", "threshold_shift_of_all_cells_V": {"mean": -0.295, "standard_error": 0.064, "cells": 128, "mean_from_the_stack_with_no_layer": -0.03}, "r2SCAN": {"vacuum_step_hafnia_less_silica_eV": -1.473, "slab_gap_eV": 4.064, "highest_filled_state_shares": {"O": 0.92, "Si": 0.03, "Hf": 0.0, "Nd": 0.01, "Lu": 0.05}, "lowest_empty_state_shares": {"O": 0.4, "Si": 0.0, "Hf": 0.6, "Nd": 0.0, "Lu": 0.0}, "threshold_shift_V": -0.912, "largest_force_left_eV_per_angstrom": 0.066, "dopants": {"Lu": {"effective_coordination_number": 4.98, "oxygen_bond_angstrom": 2.183, "share_of_its_oxygens_on_Si": 0.55, "share_of_its_oxygens_on_Hf": 0.45}, "Nd": {"effective_coordination_number": 5.88, "oxygen_bond_angstrom": 2.419, "share_of_its_oxygens_on_Si": 0.36, "share_of_its_oxygens_on_Hf": 0.73}}, "Si_O_Si_bridges": 41, "oxygens_on_one_Si": 14, "O_O_bonds": 0}, "structure_from_the_learned_potentials": {"cell_angstrom": [10.5, 10.5, 29.0], "elements": "O Si Si Si O O O Si O O O Si Si O Si O Si Si Si O Si O O Si O O O Si Si O O O O O Si O O Si O O Si O O O O Si O O Si O O O O Si O Si O O O Si Si O O Si O O O O O O O O Hf O O Hf O O O O Hf O O Hf Hf O Hf O O O Hf O Hf O O O O O Hf O Hf O O O Hf O O Hf O O Hf Hf O O Hf O O O O Hf Hf O O O O Hf O Hf O O Hf O O O Hf O O O Hf O Hf O O Hf Nd O O O O Lu Nd O Nd O Lu O O O O O Lu Lu O Nd", "tags": "11100011111001000110111001011001110001011000001100101011000001110010000121212211121221122211111221212111221211112122221122111122221211222222112111111111111111111111", "positions_angstrom": [[3.62, 3.282, 12.22], [4.215, 4.426, 11.199], [6.611, 7.095, 9.038], [1.159, 3.825, 5.834], [6.919, 7.622, 5.85], [6.469, 1.469, 6.071], [10.291, 4.396, 9.855], [10.207, 4.513, 11.498], [8.455, 9.004, 14.572], [7.144, 9.975, 10.458], [2.164, 8.671, 12.894], [8.874, 3.632, 6.16], [10.361, 4.846, 8.335], [2.221, 0.889, 12.893], [3.841, 4.795, 5.638], [1.033, 4.197, 7.421], [7.846, 0.888, 6.749], [8.061, 0.684, 9.912], [3.379, 10.301, 10.019], [4.77, 3.497, 5.239], [7.201, 5.364, 11.42], [9.744, 0.651, 9.995], [10.435, 10.125, 12.373], [8.081, 8.376, 6.734], [1.217, 0.791, 8.071], [8.541, 4.514, 11.783], [1.856, 8.238, 7.252], [0.401, 1.032, 15.398], [0.536, 10.422, 9.27], [8.982, 2.022, 6.453], [10.392, 9.069, 8.704], [5.891, 4.282, 11.426], [5.88, 7.77, 10.302], [6.898, 6.297, 12.69], [2.26, 1.358, 6.968], [3.602, 4.779, 7.237], [3.718, 9.927, 8.461], [7.165, 9.808, 14.007], [2.317, 4.683, 5.046], [7.774, 1.846, 11.01], [3.467, 1.639, 12.19], [7.567, 8.204, 8.293], [1.594, 2.268, 5.819], [10.159, 4.002, 5.208], [4.715, 6.122, 5.316], [6.066, 3.047, 6.122], [4.756, 1.21, 13.083], [4.413, 9.575, 11.023], [0.318, 7.854, 7.727], [0.245, 6.421, 8.501], [1.786, 10.002, 10.23], [8.157, 9.908, 6.192], [9.607, 8.283, 16.815], [4.162, 3.597, 8.18], [0.336, 5.783, 12.31], [5.966, 9.123, 11.173], [7.372, 3.883, 5.598], [3.384, 2.216, 7.78], [7.768, 0.681, 8.334], [3.17, 9.232, 7.085], [5.41, 7.195, 6.326], [3.994, 3.948, 9.695], [7.353, 5.882, 9.862], [1.315, 9.982, 13.139], [5.585, 6.609, 7.841], [2.811, 0.039, 6.192], [3.552, 1.33, 10.576], [9.612, 7.793, 6.606], [8.996, 4.578, 7.482], [4.389, 8.449, 6.394], [5.712, 3.369, 7.694], [3.629, 5.838, 11.473], [4.193, 0.006, 23.526], [10.029, 5.166, 16.374], [5.665, 0.007, 22.141], [5.798, 1.621, 18.229], [2.9, 8.764, 23.898], [8.185, 7.005, 21.946], [4.319, 5.6, 19.579], [7.025, 8.752, 20.399], [2.976, 10.264, 19.716], [8.189, 3.506, 21.948], [6.668, 3.861, 14.279], [4.193, 3.507, 23.528], [6.777, 5.259, 22.432], [1.603, 8.638, 20.285], [0.53, 5.273, 18.031], [5.66, 7.008, 22.138], [0.094, 1.756, 23.949], [0.094, 8.758, 23.951], [3.315, 6.887, 16.004], [7.332, 3.296, 18.024], [8.309, 3.284, 19.809], [9.358, 1.513, 19.732], [1.804, 5.319, 20.325], [2.94, 0.008, 21.94], [5.341, 8.755, 23.954], [9.403, 9.037, 19.511], [9.445, 3.506, 23.529], [0.3, 3.117, 11.957], [1.527, 5.261, 22.427], [2.226, 1.818, 20.176], [6.232, 9.674, 15.353], [10.031, 1.958, 14.384], [1.53, 1.758, 22.425], [0.409, 7.01, 22.136], [7.133, 7.21, 18.108], [6.78, 1.757, 22.434], [4.826, 3.254, 18.888], [9.961, 3.916, 19.001], [6.027, 5.796, 14.51], [0.408, 8.488, 18.352], [5.665, 3.508, 22.141], [7.338, 5.249, 20.136], [1.529, 8.759, 22.424], [0.414, 0.008, 22.135], [0.092, 5.258, 23.951], [5.338, 5.258, 23.954], [10.03, 6.676, 19.097], [3.126, 3.777, 19.793], [9.443, 7.007, 23.528], [8.191, 0.001, 21.948], [1.622, 6.588, 14.992], [2.057, 3.906, 18.109], [4.142, 8.676, 19.697], [8.057, 10.462, 19.819], [2.938, 3.509, 21.944], [9.448, 0.004, 23.528], [8.152, 5.259, 23.902], [8.154, 1.759, 23.903], [7.593, 8.596, 16.579], [2.898, 5.263, 23.898], [1.76, 1.652, 16.038], [6.823, 1.691, 20.221], [6.779, 8.757, 22.432], [2.934, 7.016, 21.942], [0.413, 3.509, 22.136], [2.902, 1.76, 23.897], [4.19, 7.009, 23.527], [5.342, 1.757, 23.954], [3.024, 7.072, 19.861], [4.108, 0.608, 18.258], [8.152, 8.756, 23.904], [8.193, 7.177, 19.799], [3.861, 0.358, 15.653], [1.548, 10.135, 18.269], [9.787, 0.928, 16.615], [3.619, 8.736, 16.186], [4.178, 6.53, 14.168], [2.32, 6.635, 12.879], [0.726, 1.882, 18.26], [7.559, 0.902, 13.677], [8.019, 2.43, 15.783], [1.976, 6.966, 17.96], [5.934, 5.165, 18.283], [7.376, 6.824, 15.503], [6.374, 9.134, 12.736], [5.774, 1.791, 16.286], [0.96, 10.116, 14.757], [4.966, 5.697, 16.457], [6.386, 2.441, 12.667], [9.624, 1.5, 12.342], [7.197, 10.407, 17.986], [9.797, 6.788, 14.748]]}, "structure_after_r2SCAN": {"cell_angstrom": [10.5, 10.5, 29.0], "elements": "O Si Si Si O O O Si O O O Si Si O Si O Si Si Si O Si O O Si O O O Si Si O O O O O Si O O Si O O Si O O O O Si O O Si O O O O Si O Si O O O Si Si O O Si O O O O O O O O Hf O O Hf O O O O Hf O O Hf Hf O Hf O O O Hf O Hf O O O O O Hf O Hf O O O Hf O O Hf O O Hf Hf O O Hf O O O O Hf Hf O O O O Hf O Hf O O Hf O O O Hf O O O Hf O Hf O O Hf Nd O O O O Lu Nd O Nd O Lu O O O O O Lu Lu O Nd", "tags": "11100011111001000110111001011001110001011000001100101011000001110010000121212211121221122211111221212111221211112122221122111122221211222222112111111111111111111111", "positions_angstrom": [[3.799, 3.183, 12.257], [4.306, 4.337, 11.186], [6.641, 7.058, 9.018], [1.159, 3.825, 5.834], [6.919, 7.622, 5.85], [6.469, 1.469, 6.071], [10.365, 4.37, 9.844], [10.261, 4.47, 11.48], [8.544, 8.845, 14.466], [7.165, 9.929, 10.43], [2.215, 8.63, 12.72], [8.874, 3.632, 6.16], [10.361, 4.846, 8.335], [2.152, 0.853, 12.812], [3.841, 4.795, 5.638], [1.033, 4.197, 7.421], [7.846, 0.888, 6.749], [8.066, 0.657, 9.904], [3.403, 10.269, 10.022], [4.77, 3.497, 5.239], [7.257, 5.266, 11.345], [9.751, 0.656, 9.974], [10.425, 10.04, 12.281], [8.081, 8.376, 6.734], [1.217, 0.791, 8.071], [8.606, 4.447, 11.722], [1.856, 8.238, 7.252], [0.487, 0.868, 15.325], [0.546, 10.418, 9.265], [8.982, 2.022, 6.453], [10.392, 9.069, 8.704], [5.973, 4.16, 11.348], [5.91, 7.7, 10.288], [6.924, 6.19, 12.606], [2.26, 1.358, 6.968], [3.602, 4.779, 7.237], [3.718, 9.927, 8.461], [7.242, 9.661, 13.952], [2.317, 4.683, 5.046], [7.765, 1.801, 11.013], [3.476, 1.552, 12.223], [7.567, 8.204, 8.293], [1.594, 2.268, 5.819], [10.159, 4.002, 5.208], [4.715, 6.122, 5.316], [6.066, 3.047, 6.122], [4.693, 1.045, 13.182], [4.447, 9.514, 10.992], [0.318, 7.854, 7.727], [0.245, 6.421, 8.501], [1.802, 10.008, 10.216], [8.157, 9.908, 6.192], [9.743, 8.057, 16.644], [4.162, 3.597, 8.18], [0.36, 5.75, 12.307], [5.997, 9.058, 11.137], [7.372, 3.883, 5.598], [3.384, 2.216, 7.78], [7.768, 0.681, 8.334], [3.17, 9.232, 7.085], [5.41, 7.195, 6.326], [3.984, 3.864, 9.704], [7.397, 5.825, 9.799], [1.316, 9.893, 13.03], [5.585, 6.609, 7.841], [2.811, 0.039, 6.192], [3.62, 1.281, 10.608], [9.612, 7.793, 6.606], [8.996, 4.578, 7.482], [4.389, 8.449, 6.394], [5.712, 3.369, 7.694], [3.712, 5.75, 11.425], [4.359, -0.274, 23.344], [10.159, 4.947, 16.206], [5.832, -0.272, 21.959], [5.949, 1.353, 18.07], [3.067, 8.484, 23.716], [8.352, 6.726, 21.764], [4.466, 5.32, 19.435], [7.187, 8.487, 20.222], [3.105, 9.996, 19.53], [8.355, 3.227, 21.766], [6.791, 3.709, 14.219], [4.359, 3.227, 23.346], [6.944, 4.98, 22.25], [1.756, 8.357, 20.108], [0.675, 4.994, 17.85], [5.827, 6.728, 21.957], [0.26, 1.476, 23.767], [0.26, 8.478, 23.769], [3.409, 6.728, 15.898], [7.484, 3.034, 17.843], [8.469, 3.008, 19.63], [9.526, 1.249, 19.591], [1.948, 5.043, 20.141], [3.106, -0.272, 21.758], [5.507, 8.476, 23.772], [9.56, 8.756, 19.346], [9.611, 3.227, 23.347], [0.364, 3.084, 11.952], [1.693, 4.981, 22.245], [2.362, 1.542, 20.009], [6.311, 9.455, 15.285], [10.123, 1.826, 14.329], [1.697, 1.479, 22.243], [0.575, 6.73, 21.954], [7.285, 6.947, 17.958], [6.947, 1.477, 22.252], [4.979, 2.993, 18.716], [10.105, 3.624, 18.786], [6.118, 5.637, 14.427], [0.549, 8.223, 18.165], [5.831, 3.228, 21.96], [7.498, 4.97, 19.967], [1.696, 8.48, 22.242], [0.58, -0.271, 21.953], [0.258, 4.978, 23.769], [5.505, 4.978, 23.772], [10.185, 6.405, 18.908], [3.276, 3.504, 19.61], [9.609, 6.728, 23.346], [8.357, -0.279, 21.766], [1.7, 6.535, 14.878], [2.195, 3.602, 17.942], [4.273, 8.407, 19.481], [8.229, 10.19, 19.648], [3.104, 3.23, 21.762], [9.614, -0.275, 23.346], [8.318, 4.98, 23.72], [8.32, 1.48, 23.721], [7.708, 8.387, 16.46], [3.064, 4.983, 23.716], [1.873, 1.432, 15.959], [6.983, 1.42, 20.045], [6.945, 8.478, 22.25], [3.1, 6.737, 21.76], [0.579, 3.23, 21.954], [3.068, 1.48, 23.715], [4.356, 6.729, 23.345], [5.508, 1.477, 23.772], [3.176, 6.8, 19.685], [4.247, 0.36, 18.08], [8.318, 8.477, 23.722], [8.354, 6.908, 19.625], [3.987, 0.199, 15.578], [1.646, 9.906, 18.132], [9.881, 0.785, 16.547], [3.708, 8.562, 16.076], [4.267, 6.383, 14.068], [2.406, 6.589, 12.811], [0.87, 1.635, 18.152], [7.594, 0.776, 13.659], [8.135, 2.261, 15.67], [2.116, 6.699, 17.792], [6.079, 4.905, 18.129], [7.523, 6.608, 15.37], [6.422, 9.031, 12.687], [5.905, 1.551, 16.14], [0.988, 9.952, 14.65], [5.08, 5.524, 16.346], [6.337, 2.302, 12.667], [9.66, 1.45, 12.292], [7.345, 10.144, 17.83], [9.897, 6.621, 14.649]]}, "notes_on_the_results": {"known_limit": "Where our DFT code holds a lanthanide's 4f shell in the core, it uses pslibrary's PAW files with an added f projector. That projector was set by agreement with VASP, so a repeat in VASP isn't wholly independent. "}, "run_times": ["melt and quench of 2 cells with the learned potential PET-MAD, 64 runs (164 atoms): 2,451 to 6,297 s each on 4 vCPUs (AMD EPYC, Intel Xeon).", "r²SCAN relaxation in our DFT code, 128 runs (164 atoms): 128 to 1,250 s each on 16 vCPUs (AMD EPYC, Intel Xeon).", "HSE06 single point in our DFT code, 4 runs (164 atoms): 422 to 1,020 s each on 16 vCPUs (AMD EPYC, Intel Xeon)."]}